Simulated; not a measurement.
{"formula": "Y2O3", "space_group": "Ia-3", "property": "the elastic constants, and the bulk, shear and Young's moduli", "method": {"name": "small strains, starting from the crystal as relaxed in revPBE+D3", "program": "our DFT code", "run_in": "revPBE+D3", "as_run": ["Our DFT code strained the relaxed crystal, in revPBE+D3."], "in_general": "The cell is strained slightly along each independent direction, its atoms are relaxed, and the elastic constants are read from the stresses, in the ground state's own method and magnetic order. The moduli are Hill's means for a dense polycrystal at 0 K. They say how a perfect crystal gives at first, and nothing of when it yields or breaks. Our DFT code, VASP or ABINIT gives the forces and stresses, and our own scripts fit the constants to them. Outside our DFT code they also relax the atoms, and they correct VASP's stress for its cutoff."}, "notes": ["Our DFT code strained the relaxed crystal, in revPBE+D3."], "values": {"bulk_modulus_in_GPa": 141, "shear_modulus_in_GPa": 61, "Young's_modulus_in_GPa": 161}, "structure": {"cell": {"a": 10.601}, "sites": [["Y", "8a", 0, 0, 0], ["Y", "24d", 0.2824, 0, 0.25], ["O", "48e", 0.098, 0.1415, 0.6295]], "relaxed_in": "revPBE+D3", "starting_structure": "a measured one from the Crystallography Open Database"}, "notes_on_the_results": {"notes": ["Elastic constants in GPa (atoms relaxed under strains of about 1%): C₁₁ = 209, C₁₂ = 107, C₄₄ = 69.2.", "A polycrystal, by Hill's mean: bulk modulus 141 GPa, shear modulus 61.3 GPa, Young's modulus 161 GPa, Poisson's ratio 0.31."]}, "run_times": {"this_calculation": ["Our DFT code, revPBE+D3 relaxation in a fixed cell for the elastic constants, 3 runs (40 atoms, 32 k-points): from 5 s (1 step) to 57 s (5 steps) on 16 vCPUs, summing to 1.7 min."]}}